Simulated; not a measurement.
{"formula": "YAuSnSeS2", "space_group": "Cmcm", "property": "relaxed structure and formation energy", "method": {"name": "r²SCAN+rVV10", "program": "dft"}, "notes": ["A learned potential took the relaxation's first steps, and DFT finished it. No distortion of lower symmetry was looked for, except any that an order of spins or orbitals brings, so the crystal may be unstable against one.", "The values with spin–orbit coupling rest on a further run, with no atom moved. All the others leave it out.", "The hull is built from a list of measured and predicted phases of these elements, in the same method. Most of those were relaxed by a learned potential and then loosely by DFT, which in a few left the potential's cell as it was.", "In our tests the cohesive energies of 22 transition metals missed by 0.4 eV per atom on average, and a compound carries its elements' errors in proportion.", "Our list of phases has no other structure of this formula, so none was compared."], "caution": "Some of these results are doubtful; see the notes after them.", "values": {"formation_energy_eV_per_atom": -1.1, "energy_above_hull_meV_per_atom": 112, "cohesive_energy_eV_per_atom": 4.51, "band_gap_eV": 0.65, "gap_is_direct": false, "least_direct_gap_eV": 1.1, "density_g_per_cm3": 6.11, "volume_Å3_per_atom": 24.82, "magnetic_order": "none", "formation_energy_with_spin_orbit_eV_per_atom": -1.093, "band_gap_with_spin_orbit_eV": 0.58, "least_direct_gap_with_spin_orbit_eV": 1.04, "dimensions_of_bonding": 3, "is_polar": false, "nearest_neighbours_Å": {"Au–S": 2.35, "Y–S": 2.76, "Y–Se": 2.77, "Sn–Se": 2.78}, "neighbours": {"Y": "4 S at 2.76 Å and 2 Se at 2.77 Å [YS₄Se₂ octahedron, angles 82 to 98°]", "Au": "2 S at 2.35 Å (170° apart) and 2 Sn at 2.93 Å", "Sn": "2 Se at 2.78 Å, 2 Au at 2.93 Å and 2 S at 3.04 Å [SnSe₂S₂, all to one side, with angles of 77, 94 and 142°]", "Se": "2 Y at 2.77 Å and 2 Sn at 2.78 Å", "S": "1 Au at 2.35 Å, 2 Y at 2.76 Å and 1 Sn at 3.04 Å"}, "shortest_distances_of_other_pairs_Å": {"Y–Au": 3.9}, "lowest_mixture_of_other_formulas": [{"formula": "Y2S3", "space_group": "Pnma", "share_of_atoms": 0.417, "formation_energy_eV_per_atom": -2.427, "structure_is_from": "the Materials Project"}, {"formula": "SnSe", "space_group": "Pnma", "share_of_atoms": 0.167, "formation_energy_eV_per_atom": -0.478, "structure_is_from": "the Materials Project"}, {"formula": "Au", "share_of_atoms": 0.167}, {"formula": "SnS2", "space_group": "P-3m1", "share_of_atoms": 0.125, "formation_energy_eV_per_atom": -0.521, "structure_is_from": "the Materials Project"}, {"formula": "SnSe2", "space_group": "P-3m1", "share_of_atoms": 0.125, "formation_energy_eV_per_atom": -0.443, "structure_is_from": "the Materials Project"}], "energy_above_that_mixture_meV_per_atom": 112}, "structure": {"cell": {"a": 4.072, "b": 14.024, "c": 10.43}, "sites": [["Y", "4a", 0, 0, 0], ["Au", "4c", 0, 0.3531, 0.25], ["Sn", "4c", 0, 0.7028, 0.25], ["Se", "4c", 0, 0.0676, 0.25], ["S", "8f", 0, 0.3684, 0.0257]], "relaxed_in": "r²SCAN+rVV10", "before_relaxation": {"source": "a calculated one from the Open Quantum Materials Database", "space_group": "Cmcm", "cell": {"a": 4.119, "b": 14.362, "c": 10.511}, "sites": [["Y", "4a", 0, 0, 0], ["Au", "4c", 0, 0.3535, 0.25], ["Sn", "4c", 0, 0.7006, 0.25], ["Se", "4c", 0, 0.0678, 0.25], ["S", "8f", 0, 0.3713, 0.0262]]}}, "notes_on_the_results": {"notes": ["With a gap as narrow as this crystal's, r²SCAN+rVV10 can put the wrong valley lowest, as it does in Ge.", "Through its 2 Se and 4 S, Y shares edges with 2 Y and 4 Sn, and corners with 2 Y (Y–Se–Y 140°). Through its 2 Se and 2 S, Sn shares edges with 4 Y, and corners with 2 Sn (Sn–Se–Sn 94°). That count leaves out Au.", "The formation energy is relative to hcp Y (ferromagnetic in r²SCAN+rVV10, unlike the real metal; the moments lower that metal by about 40 meV per Y atom), fcc Au, grey Sn, trigonal Se and orthorhombic S₈.", "The Y₂S₃ in the mixture lies 10 meV per atom below a measured form, which is in space group P2_1/m (COD 4030479).", "No moments survive from a start with parallel spins.", "The band gap is indirect, from Γ to the zone-boundary point k = (0.5, 0.5, 0). The least direct gap lies at Γ. Here k is in the reciprocal axes of the conventional cell.", "At its size, the gap in r²SCAN+rVV10 is typically 20 to 40% too narrow, by our tests, and can be under half the real one."], "on_the_method": {"known_error": "On compounds with a large volume per atom in our tests, it missed measured formation enthalpies by 0.06 eV per atom and volumes by 1.7% on average. Its competing phases and elements may have used any of our builds. Put on one zero, their energies agreed within 0.13 meV per atom in nine of ten, but about one magnetic run in fifty ended in another state."}}, "run_times": {"relaxation_and_ground_state": ["The learned potential PET-MAD, first guess at the structure, which DFT may not use (12 atoms): 11 s on 4 vCPUs (AMD EPYC).", "r²SCAN+rVV10 single point, 3 runs (12 atoms): from 11 s (48 k-points) to 21 s (48 k-points, spin-polarised) on 4 vCPUs (AMD EPYC), summing to 51 s.", "r²SCAN+rVV10 single point (12 atoms, 192 k-points): 7 s on 16 vCPUs (AMD EPYC).", "r²SCAN+rVV10 relaxation (12 atoms, 81 k-points, 7 steps): 14 s on 16 vCPUs (AMD EPYC).", "r²SCAN+rVV10 single point with band energies (12 atoms, 96 k-points, bands at 99 k-points): 13 s on 16 vCPUs (AMD EPYC).", "r²SCAN+rVV10 single point with band energies (12 atoms, 96 k-points, bands at 18 k-points): 19 s on 4 vCPUs (AMD EPYC).", "r²SCAN+rVV10+SOC single point with band energies (12 atoms, 48 k-points, bands at 11 k-points): 12 s on 16 vCPUs (AMD EPYC).", "Together these used 18 vCPU-minutes."]}}